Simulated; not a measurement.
{"series": "Core levels after adsorption of CoCp(CO)2 on monoclinic HfO₂(-111)", "what_changes": "how the surface is ended", "about": "These values are gathered from the members' own records, and the series may have further members that aren't given here. A pair of members is compared in the methods that have both. The methods disagree on it if two put it in opposite orders, each by more than any stated margin, and it's otherwise too close to tell if one is within that margin. Signs are counted likewise. A percentage is null where the mean size is within the margin. Agreement between methods doesn't show that they're right.", "quantities": [{"quantity": "Co 2p3/2 binding energy from the clean face's vacuum level, in eV", "methods_and_checks": ["Plane-wave PAW DFT in VASP 6.6.1, as the difference of total energies with and without a core hole, corrected on a surface for the hole's periodic images. Each functional takes the same structure, which r²SCAN+rVV10 in our DFT code relaxed, mostly from a learned potential's proposal. Each element's binding energies are tied to one measured line, so the functionals' agreement on their size shows little, and it's their changes between members that test them. The runs have a frozen core, and on our test molecules r²SCAN's 2p shifts of Al, Si, P and S were on average 6 to 7% larger than all-electron PySCF's, by up to 0.6 eV, and some metals' were off by as large a share or more. A small shift whose initial- and final-state parts nearly cancel can be off by a larger one. A member with unlike atoms of an element gives the sort that its note names. Unless the quantity names an element, that atom can be of another element from one member to the next, as the one that binds comes first. Outside metals each face has its own zero, its vacuum level, so a change of binding energy between faces includes that of their potentials, and spectra wouldn't show it as it stands. Members can differ in their site and coverage, and their own records have the known errors."], "members": [{"member": "bare monoclinic HfO₂(-111)", "note": "2p3/2 of Co in CoCp(CO)2, bonded to 7 C, and to Hf of the surface; its sort is unchecked against measurements", "r²SCAN": 785.33, "HSE06": 785.37, "PBEsol": 785.24}, {"member": "fluorinated monoclinic HfO₂(-111), with 18.3 F per nm²", "note": "2p3/2 of Co in CoCp(CO)2, bonded to 7 C; its sort is unchecked against measurements", "r²SCAN": 786.9, "HSE06": 786.9, "PBEsol": 786.79}, {"member": "hydroxylated monoclinic HfO₂(-111), with 2.3 terminal OH and 2.3 bridging OH per nm²", "note": "2p3/2 of Co in CoCp(CO)2, bonded to 7 C, and to Hf of the surface; its sort is unchecked against measurements", "r²SCAN": 785.14, "HSE06": 785.2, "PBEsol": 785.03}], "agreement": {"margin": 0.1, "all methods": {"on_each_member's_sign": {"agree": 3, "disagree": 0}, "on_each_pair's_order": {"agree": 3, "disagree": 0}}, "HSE06 against r²SCAN": {"on_each_member's_sign": {"agree": 3, "disagree": 0}, "on_each_pair's_order": {"agree": 3, "disagree": 0}, "mean_difference": 0.0333, "mean_absolute_difference_as_percent_of_the_mean_size": 0.0, "mean_absolute_difference_in_changes_between_members_as_percent_of_their_mean_size": 3.4}, "PBEsol against r²SCAN": {"on_each_member's_sign": {"agree": 3, "disagree": 0}, "on_each_pair's_order": {"agree": 3, "disagree": 0}, "mean_difference": -0.103, "mean_absolute_difference_as_percent_of_the_mean_size": 0.0, "mean_absolute_difference_in_changes_between_members_as_percent_of_their_mean_size": 1.1}}}, {"quantity": "shift from free CoCp(CO)2's Co bonded to 7 C, in eV", "methods_and_checks": ["Plane-wave PAW DFT in VASP 6.6.1, as the difference of total energies with and without a core hole, corrected on a surface for the hole's periodic images. Each functional takes the same structure, which r²SCAN+rVV10 in our DFT code relaxed, mostly from a learned potential's proposal. Each element's binding energies are tied to one measured line, so the functionals' agreement on their size shows little, and it's their changes between members that test them. The runs have a frozen core, and on our test molecules r²SCAN's 2p shifts of Al, Si, P and S were on average 6 to 7% larger than all-electron PySCF's, by up to 0.6 eV, and some metals' were off by as large a share or more. A small shift whose initial- and final-state parts nearly cancel can be off by a larger one. A member with unlike atoms of an element gives the sort that its note names. Unless the quantity names an element, that atom can be of another element from one member to the next, as the one that binds comes first. Outside metals each face has its own zero, its vacuum level, so a change of binding energy between faces includes that of their potentials, and spectra wouldn't show it as it stands. Members can differ in their site and coverage, and their own records have the known errors."], "members": [{"member": "bare monoclinic HfO₂(-111)", "note": "2p3/2 of Co in CoCp(CO)2, bonded to 7 C, and to Hf of the surface; counted from free CoCp(CO)2's Co bonded to 7 C; its sort is unchecked against measurements", "r²SCAN": -1.14, "HSE06": -1.11, "PBEsol": -1.19}, {"member": "fluorinated monoclinic HfO₂(-111), with 18.3 F per nm²", "note": "2p3/2 of Co in CoCp(CO)2, bonded to 7 C; counted from free CoCp(CO)2's Co bonded to 7 C; its sort is unchecked against measurements", "r²SCAN": 0.43, "HSE06": 0.43, "PBEsol": 0.36}, {"member": "hydroxylated monoclinic HfO₂(-111), with 2.3 terminal OH and 2.3 bridging OH per nm²", "note": "2p3/2 of Co in CoCp(CO)2, bonded to 7 C, and to Hf of the surface; counted from free CoCp(CO)2's Co bonded to 7 C; its sort is unchecked against measurements", "r²SCAN": -1.33, "HSE06": -1.28, "PBEsol": -1.4}], "agreement": {"margin": 0.1, "all methods": {"on_each_member's_sign": {"agree": 3, "disagree": 0}, "on_each_pair's_order": {"agree": 3, "disagree": 0}}, "HSE06 against r²SCAN": {"on_each_member's_sign": {"agree": 3, "disagree": 0}, "on_each_pair's_order": {"agree": 3, "disagree": 0}, "mean_difference": 0.0267, "mean_absolute_difference_as_percent_of_the_mean_size": 2.8, "mean_absolute_difference_in_changes_between_members_as_percent_of_their_mean_size": 2.8}, "PBEsol against r²SCAN": {"on_each_member's_sign": {"agree": 3, "disagree": 0}, "on_each_pair's_order": {"agree": 3, "disagree": 0}, "mean_difference": -0.0633, "mean_absolute_difference_as_percent_of_the_mean_size": 6.6, "mean_absolute_difference_in_changes_between_members_as_percent_of_their_mean_size": 1.1}}}, {"quantity": "O 1s binding energy from the clean face's vacuum level, in eV", "methods_and_checks": ["Plane-wave PAW DFT in VASP 6.6.1, as the difference of total energies with and without a core hole, corrected on a surface for the hole's periodic images. Each functional takes the same structure, which r²SCAN+rVV10 in our DFT code relaxed, mostly from a learned potential's proposal. Each element's binding energies are tied to one measured line, so the functionals' agreement on their size shows little, and it's their changes between members that test them. The runs have a frozen core, and on our test molecules r²SCAN's 2p shifts of Al, Si, P and S were on average 6 to 7% larger than all-electron PySCF's, by up to 0.6 eV, and some metals' were off by as large a share or more. A small shift whose initial- and final-state parts nearly cancel can be off by a larger one. A member with unlike atoms of an element gives the sort that its note names. Unless the quantity names an element, that atom can be of another element from one member to the next, as the one that binds comes first. Outside metals each face has its own zero, its vacuum level, so a change of binding energy between faces includes that of their potentials, and spectra wouldn't show it as it stands. Members can differ in their site and coverage, and their own records have the known errors."], "members": [{"member": "bare monoclinic HfO₂(-111)", "note": "1s of O in CoCp(CO)2, bonded to C, and to Hf of the surface; the mean of 1 at 536.25 and 1 at 538.19 in r²SCAN; its sort is unchecked against measurements", "r²SCAN": 537.22, "HSE06": 537.22, "PBEsol": 537.29}, {"member": "fluorinated monoclinic HfO₂(-111), with 18.3 F per nm²", "note": "1s of O in CoCp(CO)2, bonded to C, and to Hf of the surface; its sort is unchecked against measurements", "r²SCAN": 539.61, "HSE06": 539.62, "PBEsol": 539.61}, {"member": "hydroxylated monoclinic HfO₂(-111), with 2.3 terminal OH and 2.3 bridging OH per nm²", "note": "1s of O in CoCp(CO)2, bonded to C, and to Hf of the surface; the mean of 1 at 536.48 and 1 at 538.11 in r²SCAN; its sort is unchecked against measurements", "r²SCAN": 537.29, "HSE06": 537.29, "PBEsol": 537.32}], "agreement": {"margin": 0.1, "all methods": {"on_each_member's_sign": {"agree": 3, "disagree": 0}, "on_each_pair's_order": {"agree": 2, "disagree": 0, "too_close_to_tell": 1}}, "HSE06 against r²SCAN": {"on_each_member's_sign": {"agree": 3, "disagree": 0}, "on_each_pair's_order": {"agree": 2, "disagree": 0, "too_close_to_tell": 1}, "mean_difference": 0.00333, "mean_absolute_difference_as_percent_of_the_mean_size": 0.0, "mean_absolute_difference_in_changes_between_members_as_percent_of_their_mean_size": 0.4}, "PBEsol against r²SCAN": {"on_each_member's_sign": {"agree": 3, "disagree": 0}, "on_each_pair's_order": {"agree": 2, "disagree": 0, "too_close_to_tell": 1}, "mean_difference": 0.0333, "mean_absolute_difference_as_percent_of_the_mean_size": 0.0, "mean_absolute_difference_in_changes_between_members_as_percent_of_their_mean_size": 2.9}}}, {"quantity": "shift from free CoCp(CO)2's O bonded to C, in eV", "methods_and_checks": ["Plane-wave PAW DFT in VASP 6.6.1, as the difference of total energies with and without a core hole, corrected on a surface for the hole's periodic images. Each functional takes the same structure, which r²SCAN+rVV10 in our DFT code relaxed, mostly from a learned potential's proposal. Each element's binding energies are tied to one measured line, so the functionals' agreement on their size shows little, and it's their changes between members that test them. The runs have a frozen core, and on our test molecules r²SCAN's 2p shifts of Al, Si, P and S were on average 6 to 7% larger than all-electron PySCF's, by up to 0.6 eV, and some metals' were off by as large a share or more. A small shift whose initial- and final-state parts nearly cancel can be off by a larger one. A member with unlike atoms of an element gives the sort that its note names. Unless the quantity names an element, that atom can be of another element from one member to the next, as the one that binds comes first. Outside metals each face has its own zero, its vacuum level, so a change of binding energy between faces includes that of their potentials, and spectra wouldn't show it as it stands. Members can differ in their site and coverage, and their own records have the known errors."], "members": [{"member": "bare monoclinic HfO₂(-111)", "note": "1s of O in CoCp(CO)2, bonded to C, and to Hf of the surface; the mean of 1 at -2.77 and 1 at -0.84 in r²SCAN; counted from free CoCp(CO)2's O bonded to C; its sort is unchecked against measurements", "r²SCAN": -1.8, "HSE06": -1.89, "PBEsol": -1.79}, {"member": "fluorinated monoclinic HfO₂(-111), with 18.3 F per nm²", "note": "1s of O in CoCp(CO)2, bonded to C, and to Hf of the surface; counted from free CoCp(CO)2's O bonded to C; its sort is unchecked against measurements", "r²SCAN": 0.58, "HSE06": 0.51, "PBEsol": 0.52}, {"member": "hydroxylated monoclinic HfO₂(-111), with 2.3 terminal OH and 2.3 bridging OH per nm²", "note": "1s of O in CoCp(CO)2, bonded to C, and to Hf of the surface; the mean of 1 at -2.54 and 1 at -0.92 in r²SCAN; counted from free CoCp(CO)2's O bonded to C; its sort is unchecked against measurements", "r²SCAN": -1.73, "HSE06": -1.82, "PBEsol": -1.77}], "agreement": {"margin": 0.1, "all methods": {"on_each_member's_sign": {"agree": 3, "disagree": 0}, "on_each_pair's_order": {"agree": 2, "disagree": 0, "too_close_to_tell": 1}}, "HSE06 against r²SCAN": {"on_each_member's_sign": {"agree": 3, "disagree": 0}, "on_each_pair's_order": {"agree": 2, "disagree": 0, "too_close_to_tell": 1}, "mean_difference": -0.0833, "mean_absolute_difference_as_percent_of_the_mean_size": 6.1, "mean_absolute_difference_in_changes_between_members_as_percent_of_their_mean_size": 0.8}, "PBEsol against r²SCAN": {"on_each_member's_sign": {"agree": 3, "disagree": 0}, "on_each_pair's_order": {"agree": 2, "disagree": 0, "too_close_to_tell": 1}, "mean_absolute_difference_as_percent_of_the_mean_size": 2.7, "mean_absolute_difference_in_changes_between_members_as_percent_of_their_mean_size": 2.9}}}, {"quantity": "C 1s binding energy from the clean face's vacuum level, in eV", "methods_and_checks": ["Plane-wave PAW DFT in VASP 6.6.1, as the difference of total energies with and without a core hole, corrected on a surface for the hole's periodic images. Each functional takes the same structure, which r²SCAN+rVV10 in our DFT code relaxed, mostly from a learned potential's proposal. Each element's binding energies are tied to one measured line, so the functionals' agreement on their size shows little, and it's their changes between members that test them. The runs have a frozen core, and on our test molecules r²SCAN's 2p shifts of Al, Si, P and S were on average 6 to 7% larger than all-electron PySCF's, by up to 0.6 eV, and some metals' were off by as large a share or more. A small shift whose initial- and final-state parts nearly cancel can be off by a larger one. A member with unlike atoms of an element gives the sort that its note names. Unless the quantity names an element, that atom can be of another element from one member to the next, as the one that binds comes first. Outside metals each face has its own zero, its vacuum level, so a change of binding energy between faces includes that of their potentials, and spectra wouldn't show it as it stands. Members can differ in their site and coverage, and their own records have the known errors."], "members": [{"member": "bare monoclinic HfO₂(-111)", "note": "1s of C in CoCp(CO)2, bonded to O and Co, and to O of the surface; its own record has a doubt; its sort is unchecked against measurements. Its energy was slow to settle, probably as electrons drifted into a level that the hole pulls down, so every functional's value may include some or all of that transfer.", "HSE06": 292.42, "PBEsol": 292.17}, {"member": "fluorinated monoclinic HfO₂(-111), with 18.3 F per nm²", "note": "1s of C in CoCp(CO)2, bonded to O and Co; the mean of 1 at 293.22 and 1 at 293.12 in r²SCAN; its sort is unchecked against measurements", "r²SCAN": 293.17, "HSE06": 293.54, "PBEsol": 293.16}, {"member": "hydroxylated monoclinic HfO₂(-111), with 2.3 terminal OH and 2.3 bridging OH per nm²", "note": "1s of C in CoCp(CO)2, bonded to O and Co, and to O of the surface; its own record has a doubt; its sort is unchecked against measurements. Its energy was slow to settle, probably as electrons drifted into a level that the hole pulls down, so every functional's value may include some or all of that transfer.", "HSE06": 292.62, "PBEsol": 292.36}]}, {"quantity": "shift from free CoCp(CO)2's C bonded to O and Co, in eV", "methods_and_checks": ["Plane-wave PAW DFT in VASP 6.6.1, as the difference of total energies with and without a core hole, corrected on a surface for the hole's periodic images. Each functional takes the same structure, which r²SCAN+rVV10 in our DFT code relaxed, mostly from a learned potential's proposal. Each element's binding energies are tied to one measured line, so the functionals' agreement on their size shows little, and it's their changes between members that test them. The runs have a frozen core, and on our test molecules r²SCAN's 2p shifts of Al, Si, P and S were on average 6 to 7% larger than all-electron PySCF's, by up to 0.6 eV, and some metals' were off by as large a share or more. A small shift whose initial- and final-state parts nearly cancel can be off by a larger one. A member with unlike atoms of an element gives the sort that its note names. Unless the quantity names an element, that atom can be of another element from one member to the next, as the one that binds comes first. Outside metals each face has its own zero, its vacuum level, so a change of binding energy between faces includes that of their potentials, and spectra wouldn't show it as it stands. Members can differ in their site and coverage, and their own records have the known errors."], "members": [{"member": "bare monoclinic HfO₂(-111)", "note": "1s of C in CoCp(CO)2, bonded to O and Co, and to O of the surface; counted from free CoCp(CO)2's C bonded to O and Co; its own record has a doubt; its sort is unchecked against measurements. Its energy was slow to settle, probably as electrons drifted into a level that the hole pulls down, so every functional's value may include some or all of that transfer.", "HSE06": -0.8, "PBEsol": -0.69}, {"member": "fluorinated monoclinic HfO₂(-111), with 18.3 F per nm²", "note": "1s of C in CoCp(CO)2, bonded to O and Co; the mean of 1 at 0.39 and 1 at 0.30 in r²SCAN; counted from free CoCp(CO)2's C bonded to O and Co; its sort is unchecked against measurements", "r²SCAN": 0.34, "HSE06": 0.31, "PBEsol": 0.29}, {"member": "hydroxylated monoclinic HfO₂(-111), with 2.3 terminal OH and 2.3 bridging OH per nm²", "note": "1s of C in CoCp(CO)2, bonded to O and Co, and to O of the surface; counted from free CoCp(CO)2's C bonded to O and Co; its own record has a doubt; its sort is unchecked against measurements. Its energy was slow to settle, probably as electrons drifted into a level that the hole pulls down, so every functional's value may include some or all of that transfer.", "HSE06": -0.6, "PBEsol": -0.51}]}, {"quantity": "shift from free CoCp(CO)2's C bonded to H, 2 C and Co, in eV", "methods_and_checks": ["Plane-wave PAW DFT in VASP 6.6.1, as the difference of total energies with and without a core hole, corrected on a surface for the hole's periodic images. Each functional takes the same structure, which r²SCAN+rVV10 in our DFT code relaxed, mostly from a learned potential's proposal. Each element's binding energies are tied to one measured line, so the functionals' agreement on their size shows little, and it's their changes between members that test them. The runs have a frozen core, and on our test molecules r²SCAN's 2p shifts of Al, Si, P and S were on average 6 to 7% larger than all-electron PySCF's, by up to 0.6 eV, and some metals' were off by as large a share or more. A small shift whose initial- and final-state parts nearly cancel can be off by a larger one. A member with unlike atoms of an element gives the sort that its note names. Unless the quantity names an element, that atom can be of another element from one member to the next, as the one that binds comes first. Outside metals each face has its own zero, its vacuum level, so a change of binding energy between faces includes that of their potentials, and spectra wouldn't show it as it stands. Members can differ in their site and coverage, and their own records have the known errors."], "members": [{"member": "bare monoclinic HfO₂(-111)", "note": "1s of C in CoCp(CO)2, bonded to H, 2 C and Co; counted from free CoCp(CO)2's C bonded to H, 2 C and Co; its sort is unchecked against measurements", "r²SCAN": -1.16, "HSE06": -1.14, "PBEsol": -1.18}, {"member": "fluorinated monoclinic HfO₂(-111), with 18.3 F per nm²", "note": "1s of C in CoCp(CO)2, bonded to H, 2 C and Co; counted from free CoCp(CO)2's C bonded to H, 2 C and Co; its sort is unchecked against measurements", "r²SCAN": 0.02, "HSE06": -0.01, "PBEsol": 0.0}, {"member": "hydroxylated monoclinic HfO₂(-111), with 2.3 terminal OH and 2.3 bridging OH per nm²", "note": "1s of C in CoCp(CO)2, bonded to H, 2 C and Co; counted from free CoCp(CO)2's C bonded to H, 2 C and Co; its sort is unchecked against measurements", "r²SCAN": -1.12, "HSE06": -1.06, "PBEsol": -1.2}], "agreement": {"margin": 0.1, "all methods": {"on_each_member's_sign": {"agree": 2, "disagree": 0, "too_close_to_tell": 1}, "on_each_pair's_order": {"agree": 2, "disagree": 0, "too_close_to_tell": 1}}, "HSE06 against r²SCAN": {"on_each_member's_sign": {"agree": 2, "disagree": 0, "too_close_to_tell": 1}, "on_each_pair's_order": {"agree": 2, "disagree": 0, "too_close_to_tell": 1}, "mean_difference": 0.0167, "mean_absolute_difference_as_percent_of_the_mean_size": 4.8, "mean_absolute_difference_in_changes_between_members_as_percent_of_their_mean_size": 7.6}, "PBEsol against r²SCAN": {"on_each_member's_sign": {"agree": 2, "disagree": 0, "too_close_to_tell": 1}, "on_each_pair's_order": {"agree": 2, "disagree": 0, "too_close_to_tell": 1}, "mean_difference": -0.04, "mean_absolute_difference_as_percent_of_the_mean_size": 5.2, "mean_absolute_difference_in_changes_between_members_as_percent_of_their_mean_size": 5.1}}}, {"quantity": "shift from the substrate's own line, of a surface atom that the species has changed, in eV", "methods_and_checks": ["Plane-wave PAW DFT in VASP 6.6.1, as the difference of total energies with and without a core hole, corrected on a surface for the hole's periodic images. Each functional takes the same structure, which r²SCAN+rVV10 in our DFT code relaxed, mostly from a learned potential's proposal. Each element's binding energies are tied to one measured line, so the functionals' agreement on their size shows little, and it's their changes between members that test them. The runs have a frozen core, and on our test molecules r²SCAN's 2p shifts of Al, Si, P and S were on average 6 to 7% larger than all-electron PySCF's, by up to 0.6 eV, and some metals' were off by as large a share or more. A small shift whose initial- and final-state parts nearly cancel can be off by a larger one. A member with unlike atoms of an element gives the sort that its note names. Unless the quantity names an element, that atom can be of another element from one member to the next, as the one that binds comes first. Outside metals each face has its own zero, its vacuum level, so a change of binding energy between faces includes that of their potentials, and spectra wouldn't show it as it stands. Members can differ in their site and coverage, and their own records have the known errors."], "members": [{"note": "4f7/2 of surface Hf bonded to 6 O, and to O of the species; its own record has a doubt; its sort is unchecked against measurements. Its energy was slow to settle, probably as electrons drifted into a level that the hole pulls down, so every functional's value may include some or all of that transfer.", "HSE06": 0.07}, {"note": "4f7/2 of surface Hf bonded to 3 O and 4 F, and to O of the species; its own record has a doubt; its sort is unchecked against measurements. Its energy was slow to settle, probably as electrons drifted into a level that the hole pulls down, so every functional's value may include some or all of that transfer."}, {"note": "4f7/2 of surface Hf bonded to 6 O, and to O of the species; its sort is unchecked against measurements", "r²SCAN": 0.14, "HSE06": 0.17}]}]}